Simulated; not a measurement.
{"formula": "VMo3Se8", "space_group": "P-6m2", "property": "phonon spectrum", "method": {"name": "harmonic phonons by finite displacements in r²SCAN+rVV10", "program": "The DFT code for the forces and phonopy 4.13 for the interpolation, with our own scripts for the force constants and sums", "known_error": "In our tests on crystals that r²SCAN makes magnetic metals, the highest optical frequency at Γ, without any longitudinal shift, was typically 4% from the measured one and at worst 19% (12 crystals), but it gave a stable ferromagnet (hcp Co) a large imaginary mode in two programs."}, "notes": ["The force constants are from frozen waves at 4 distinct wavevectors, on a superlattice that is at least 6 Å across. The softest waves were calculated again with more k-points.", "The electrons are smeared by 0.15 eV, which weakens any anomaly that comes from the Fermi surface.", "The sums over the modes are given whether or not the crystal survives to each temperature, and leave out anharmonicity, thermal expansion, the electrons' part and the spins' part.", "The k-points can move a metal's low modes far: in our tests a denser mesh raised one by half in one metal, and made a large imaginary one real in another.", "The spectrum is that of this magnetic state, and weak moments that the real metal lacks could hide an instability.", "An instability that the Fermi surface causes between the calculated wavevectors could be missed, as could a weak one to a uniform strain.", "The Debye temperature is that of a Debye spectrum with the same mean frequency, and can lie far from the usual one, which rests on the sound waves.", "The dispersion's lines are in the reciprocal axes of the conventional cell, and run from Γ up to the wave that doubles the primitive cell. A point with * is interpolated, which is least sure for the lowest branches, and can make a real mode imaginary. On a superlattice under 10 Å across, a low mode with * can be off by half or more, as one was in our test of HfVGe.", "The remaining notes are on the crystal's structure and ground state.", "r²SCAN+rVV10 can give a metal moments that are too large, or that the real one lacks, and can choose the wrong order."], "caution": "Some of these results are doubtful; see the notes after them.", "values": {"has_imaginary_modes": null, "highest_frequency_cm-1": 360, "optical_frequencies_at_gamma_cm-1": [16, 16, 16, 16, 23, 23, 28, 29, 41, 128, 128, 168, 168, 169, 169, 169, 169, 229, 244, 245, 247, 281, 281, 286, 286, 286, 286, 286, 286, 352, 352, 352, 360], "frequencies_at_zone_boundary_cm-1": {"A": [8, 8, 9, 9, 15, 16, 20, 20, 22, 22, 38, 38, 128, 128, 168, 168, 169, 169, 169, 169, 229, 244, 245, 247, 281, 281, 286, 286, 286, 286, 286, 286, 352, 352, 352, 360], "M": [108, 109, 111, 113, 117, 133, 135, 138, 149, 162, 163, 164, 172, 182, 184, 184, 185, 197, 204, 205, 206, 221, 222, 223, 269, 280, 280, 280, 285, 293, 293, 294, 295, 295, 295, 330], "L": [108, 109, 112, 112, 117, 133, 135, 137, 149, 162, 163, 164, 172, 182, 184, 184, 185, 197, 204, 204, 206, 222, 222, 223, 269, 280, 280, 280, 285, 293, 293, 294, 295, 295, 295, 330]}, "dispersion_cm-1": {"(ζ, 0, 0)": {"ζ = 0": [0, 0, 0, 16, 16, 16, 16, 23, 23, 28, 29, 41, 128, 128, 168, 168, 169, 169, 169, 169, 229, 244, 245, 247, 281, 281, 286, 286, 286, 286, 286, 286, 352, 352, 352, 360], "ζ = 1/4*": [65, 75, 76, 78, 80, 80, 82, 84, 119, 120, 121, 128, 139, 164, 176, 177, 177, 193, 194, 195, 206, 224, 224, 225, 283, 284, 284, 284, 295, 295, 296, 310, 319, 325, 325, 326], "ζ = 1/2": [108, 109, 111, 113, 117, 133, 135, 138, 149, 162, 163, 164, 172, 182, 184, 184, 185, 197, 204, 205, 206, 221, 222, 223, 269, 280, 280, 280, 285, 293, 293, 294, 295, 295, 295, 330]}, "(ζ, ζ, 0)": {"ζ = 0": [0, 0, 0, 16, 16, 16, 16, 23, 23, 28, 29, 41, 128, 128, 168, 168, 169, 169, 169, 169, 229, 244, 245, 247, 281, 281, 286, 286, 286, 286, 286, 286, 352, 352, 352, 360], "ζ = 1/3*": [122, 141, 141, 142, 154, 154, 155, 159, 162, 162, 163, 163, 170, 174, 180, 194, 195, 196, 200, 200, 201, 204, 204, 205, 254, 277, 277, 277, 288, 288, 288, 294, 294, 295, 303, 321], "ζ = 1/2": [108, 109, 111, 113, 117, 133, 135, 138, 149, 162, 163, 164, 172, 182, 184, 184, 185, 197, 204, 205, 206, 221, 222, 223, 269, 280, 280, 280, 285, 293, 293, 294, 295, 295, 295, 330]}, "(0, 0, ζ)": {"ζ = 0": [0, 0, 0, 16, 16, 16, 16, 23, 23, 28, 29, 41, 128, 128, 168, 168, 169, 169, 169, 169, 229, 244, 245, 247, 281, 281, 286, 286, 286, 286, 286, 286, 352, 352, 352, 360], "ζ = 1/4*": [4, 4, 8, 13, 13, 19, 19, 22, 23, 23, 34, 40, 128, 128, 168, 168, 169, 169, 169, 169, 229, 244, 245, 247, 281, 281, 286, 286, 286, 286, 286, 286, 352, 352, 352, 360], "ζ = 1/2": [8, 8, 9, 9, 15, 16, 20, 20, 22, 22, 38, 38, 128, 128, 168, 168, 169, 169, 169, 169, 229, 244, 245, 247, 281, 281, 286, 286, 286, 286, 286, 286, 352, 352, 352, 360]}}, "density_of_states": {"bin_width_cm-1": 20, "percent_of_modes": [0, 1, 2, 3, 4, 7, 8, 8, 8, 11, 10, 3, 1, 4, 20, 4, 3, 1]}, "mean_frequency_cm-1": 201, "mean_frequency_by_element_cm-1": {"V": 257, "Mo": 231, "Se": 183}, "debye_temperature_of_the_mean_frequency_K": 386, "widest_gap_cm-1": 7, "branch_groups": [{"branches": 24, "range_cm-1": [0, 247], "kinetic_energy_percent": {"Se": 84, "Mo": 14}}, {"branches": 12, "range_cm-1": [254, 360], "kinetic_energy_percent": {"Mo": 48, "Se": 33, "V": 19}}], "zero_point_energy_meV_per_atom": 37.4, "vibrational_free_energy_meV_per_atom": {"50 K": 37, "100 K": 34, "200 K": 19, "298 K": -7, "600 K": -127, "1000 K": -345}, "vibrational_entropy_J_per_K_mol_atoms": {"50 K": 2.3, "100 K": 8.5, "200 K": 20.5, "298 K": 29.3, "600 K": 45.9, "1000 K": 58.5}, "isochoric_heat_capacity_J_per_K_mol_atoms": {"50 K": 5.0, "100 K": 13.3, "200 K": 20.7, "298 K": 22.8, "600 K": 24.4, "1000 K": 24.7}, "isochoric_specific_heat_at_298_K_J_per_g_K": 0.283, "mean_on_site_force_constant_N_per_m": {"V": 219, "Mo": 346, "Se": 177}, "rms_displacement_along_one_axis_at_298_K_Å": null, "rms_displacement_along_one_axis_at_0_K_Å": null, "rms_displacement_by_axis_at_298_K_Å": null}, "structure": {"cell": {"a": 3.315, "c": 26.051}, "sites": [["V", "1a", 0, 0, 0], ["Mo", "1d", "1/3", "2/3", 0.5], ["Mo", "2g", 0, 0, 0.2496], ["Se", "2g", 0, 0, 0.4365], ["Se", "2h", "1/3", "2/3", 0.0609], ["Se", "2i", "2/3", "1/3", 0.1862], ["Se", "2i", "2/3", "1/3", 0.3131]], "relaxed_in": "r²SCAN+rVV10", "starting_structure": "a calculated one, made by putting other elements into a structure from the Materials Project or the Crystallography Open Database and relaxing it with the learned potential PET-OMat"}, "ground_state": {"method": "r²SCAN+rVV10", "program": "dft", "energy_above_hull_meV_per_atom": 3, "magnetic_order": "ferromagnetic", "kind_of_order_is_decided_in_this_method": false}, "notes_on_the_results": {"notes": ["The mode of 8 cm⁻¹ at A is within the calculation's noise of zero, and so might be imaginary.", "The zone's boundary is listed only where a wave doubles the cell. The softest mode there has 62% of its kinetic energy on Se and 38% on Mo, and moves the atoms mostly perpendicular to c.", "A mode at Γ or on the zone's boundary is too soft, beside the calculation's noise, to be sure of its frequency or that it's real, so the displacements are unsettled and may be far off, and the sums at 50 to 200 K are less sure than the rest.", "It's calculated as a metal, without LO–TO splitting, so if the real crystal has a gap, the top of each band of modes may be too low.", "The forces are those of its calculated ferromagnetic order at 0 K.", "The remaining notes are on the crystal's structure and ground state.", "The magnetic order is undecided, since the lowest states are too close to rank with confidence.", "The V ions lie on a symmetry axis and, by a rough count from the net moment, may have their d level partly filled, and no run started from a Jahn–Teller distortion that alternates from ion to ion. So r²SCAN+rVV10 could have missed a gap that needs such a distortion, or an order of the orbitals or charges.", "The ground state's bands, in r²SCAN+rVV10, touch or overlap only slightly, and that functional can close a real gap."]}, "run_times": {"this_property": ["r²SCAN+rVV10 single point, 46 runs (spin-polarised): from 27 s (12 atoms, 384 k-points) to 3.5 min (24 atoms, 192 k-points) on 16 vCPUs (AMD EPYC), summing to 1.8 h.", "r²SCAN+rVV10 single point, 6 runs (24 atoms, 512 k-points, spin-polarised): 3.2 to 4.0 min each on 32 vCPUs (AMD EPYC), summing to 22 min.", "phonopy, phonon spectrum and thermal properties from given force constants (12 atoms): 1 s on 4 vCPUs (AMD EPYC).", "phonopy, phonon density of states from given force constants (12 atoms): 1 s on 4 vCPUs (AMD EPYC).", "phonopy, phonon dispersion from given force constants (12 atoms): 1 s on 4 vCPUs (AMD EPYC).", "Together these used 40 vCPU-hours."]}}